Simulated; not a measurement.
{"series": "Ti adatoms at a close-packed step of metals' bcc (110) faces", "what_changes": "the substrate's metal", "about": "These values are gathered from the members' own records, and the series may have further members that aren't given here. A pair of members is compared in the methods that have both. The methods disagree on it if two put it in opposite orders, each by more than any stated margin, and it's otherwise too close to tell if one is within that margin. Signs are counted likewise. A percentage is null where the mean size is within the margin. Agreement between methods doesn't show that they're right.", "quantities": [{"quantity": "barrier for hopping along the step's foot, in eV", "methods_and_checks": ["Plane-wave PAW in the DFT code. Sites and paths were searched on a learned potential that was corrected to each member's first method, and were converged in every semilocal one, while any hybrid's values are single points. The steps lie only four to six rows apart, and wider terraces weren't tried. That, the slab's thinness and its k-mesh can each move a small value by a large part of itself. A barrier for hopping is the highest saddle on the lowest route that was found from the adatom's lowest site to a copy of it, less that site's energy. Against 5 measured barriers along steps, r²SCAN+rVV10's median error is 35% (0.27 eV), and against 10 measured Ehrlich–Schwoebel barriers it is 0.15 eV (120% of their mean size), with 0.68 eV the worst. PBEsol's are 39% and 136%, and RPBE's 30% and 98%. Always guessing the median measured value would err by 18% and 0.05 eV (44%), so both miss our marks. It was noticed afterwards that one measured descent probably counts from a trap at the step's brink. Counted so, r²SCAN+rVV10's median error falls to 0.10 eV (85%), which still misses. Real steps have kinks, at which descent can be easier."], "members": [{"member": "V(110)", "note": "Its own record lists a doubt.", "PBEsol": 0.194, "r²SCAN+rVV10": 0.285, "RPBE": 0.198}, {"member": "Fe(110)", "note": "Its own record lists a doubt.", "RPBE": 0.16, "r²SCAN+rVV10": 0.167}, {"member": "Nb(110)", "note": "Its own record lists a doubt.", "PBEsol": 0.316, "r²SCAN+rVV10": 0.239, "RPBE": 0.296}, {"member": "Mo(110)", "note": "Its own record lists a doubt.", "r²SCAN+rVV10": 0.467, "PBEsol": 0.469, "RPBE": 0.45}, {"member": "Ta(110)", "note": "Its own record lists a doubt.", "PBEsol": 0.341, "r²SCAN+rVV10": 0.303, "RPBE": 0.327}, {"member": "W(110)", "note": "Its own record lists a doubt.", "r²SCAN+rVV10": 0.589, "PBEsol": 0.587, "RPBE": 0.558}], "agreement": {"margin": 0.02, "RPBE against r²SCAN+rVV10": {"on_each_member's_sign": {"agree": 6, "disagree": 0}, "on_each_pair's_order": {"agree": 13, "disagree": 1, "too_close_to_tell": 1}, "mean_difference": -0.0102, "mean_absolute_difference_as_percent_of_the_mean_size": 10.9, "mean_absolute_difference_in_changes_between_members_as_percent_of_their_mean_size": 31.8}, "PBEsol against r²SCAN+rVV10": {"on_each_member's_sign": {"agree": 5, "disagree": 0}, "on_each_pair's_order": {"agree": 8, "disagree": 1, "too_close_to_tell": 1}, "mean_difference": 0.0048, "mean_absolute_difference_as_percent_of_the_mean_size": 11.2, "mean_absolute_difference_in_changes_between_members_as_percent_of_their_mean_size": 42.6}}}, {"quantity": "Ehrlich–Schwoebel barrier, by a hop, in eV", "methods_and_checks": ["Plane-wave PAW in the DFT code. Sites and paths were searched on a learned potential that was corrected to each member's first method, and were converged in every semilocal one, while any hybrid's values are single points. The steps lie only four to six rows apart, and wider terraces weren't tried. That, the slab's thinness and its k-mesh can each move a small value by a large part of itself. An Ehrlich–Schwoebel barrier is the descent's saddle less that of the terrace's hop. Against 5 measured barriers along steps, r²SCAN+rVV10's median error is 35% (0.27 eV), and against 10 measured Ehrlich–Schwoebel barriers it is 0.15 eV (120% of their mean size), with 0.68 eV the worst. PBEsol's are 39% and 136%, and RPBE's 30% and 98%. Always guessing the median measured value would err by 18% and 0.05 eV (44%), so both miss our marks. It was noticed afterwards that one measured descent probably counts from a trap at the step's brink. Counted so, r²SCAN+rVV10's median error falls to 0.10 eV (85%), which still misses. Real steps have kinks, at which descent can be easier."], "members": [{"member": "V(110)", "note": "Its own record lists a doubt.", "r²SCAN+rVV10": 1.547, "RPBE": 1.203}, {"member": "Fe(110)", "note": "Its own record lists a doubt.", "RPBE": 1.073, "r²SCAN+rVV10": 1.512}, {"member": "Nb(110)", "note": "Its own record lists a doubt.", "r²SCAN+rVV10": 1.048}, {"member": "Mo(110)", "note": "Its own record lists a doubt.", "r²SCAN+rVV10": 1.303, "PBEsol": 1.298, "RPBE": 1.242}, {"member": "Ta(110)", "note": "Its own record lists a doubt."}, {"member": "W(110)", "note": "Its own record lists a doubt.", "r²SCAN+rVV10": 1.366, "PBEsol": 1.462, "RPBE": 1.315}]}, {"quantity": "Ehrlich–Schwoebel barrier, by exchange, in eV", "methods_and_checks": ["Plane-wave PAW in the DFT code. Sites and paths were searched on a learned potential that was corrected to each member's first method, and were converged in every semilocal one, while any hybrid's values are single points. The steps lie only four to six rows apart, and wider terraces weren't tried. That, the slab's thinness and its k-mesh can each move a small value by a large part of itself. An Ehrlich–Schwoebel barrier is the descent's saddle less that of the terrace's hop. Against 5 measured barriers along steps, r²SCAN+rVV10's median error is 35% (0.27 eV), and against 10 measured Ehrlich–Schwoebel barriers it is 0.15 eV (120% of their mean size), with 0.68 eV the worst. PBEsol's are 39% and 136%, and RPBE's 30% and 98%. Always guessing the median measured value would err by 18% and 0.05 eV (44%), so both miss our marks. It was noticed afterwards that one measured descent probably counts from a trap at the step's brink. Counted so, r²SCAN+rVV10's median error falls to 0.10 eV (85%), which still misses. Real steps have kinks, at which descent can be easier."], "members": [{"member": "V(110)", "note": "Its own record lists a doubt.", "r²SCAN+rVV10": 0.723, "RPBE": 0.422}, {"member": "Fe(110)", "note": "Its own record lists a doubt.", "RPBE": 0.57, "r²SCAN+rVV10": 0.685}, {"member": "Nb(110)", "note": "Its own record lists a doubt.", "r²SCAN+rVV10": 0.436}, {"member": "Mo(110)", "note": "Its own record lists a doubt.", "r²SCAN+rVV10": 0.941, "PBEsol": 0.772, "RPBE": 0.81}, {"member": "Ta(110)", "note": "Its own record lists a doubt."}, {"member": "W(110)", "note": "Its own record lists a doubt.", "r²SCAN+rVV10": 1.713, "PBEsol": 1.424, "RPBE": 1.462}]}, {"quantity": "energy at the step's foot, from the terrace, in eV", "methods_and_checks": ["Plane-wave PAW in the DFT code. Sites and paths were searched on a learned potential that was corrected to each member's first method, and were converged in every semilocal one, while any hybrid's values are single points. The steps lie only four to six rows apart, and wider terraces weren't tried. That, the slab's thinness and its k-mesh can each move a small value by a large part of itself. It is negative where the step's foot binds the adatom more strongly than the terrace does. It wasn't checked against measurements."], "members": [{"member": "V(110)", "note": "Its own record lists a doubt.", "r²SCAN+rVV10": -0.531, "RPBE": -0.706}, {"member": "Fe(110)", "note": "Its own record lists a doubt.", "RPBE": -0.536, "r²SCAN+rVV10": -0.42}, {"member": "Nb(110)", "note": "Its own record lists a doubt.", "r²SCAN+rVV10": -0.902}, {"member": "Mo(110)", "note": "Its own record lists a doubt.", "r²SCAN+rVV10": -0.73, "PBEsol": -0.868, "RPBE": -0.718}, {"member": "Ta(110)", "note": "Its own record lists a doubt."}, {"member": "W(110)", "note": "Its own record lists a doubt.", "r²SCAN+rVV10": -0.618, "PBEsol": -0.755, "RPBE": -0.587}]}, {"quantity": "adsorption energy at the step's foot, in eV", "methods_and_checks": ["Plane-wave PAW in the DFT code. Sites and paths were searched on a learned potential that was corrected to each member's first method, and were converged in every semilocal one, while any hybrid's values are single points. The steps lie only four to six rows apart, and wider terraces weren't tried. That, the slab's thinness and its k-mesh can each move a small value by a large part of itself. An adsorption energy is from the clean slab and the free atom, and is negative where the atom binds. Against 26 measured adsorption energies of metal atoms, nearly all on metals, r²SCAN+rVV10's median error is 26% (0.53 eV; always guessing the measured median gives 15%), and it binds too strongly in 21. That misses our mark of 10%."], "members": [{"member": "V(110)", "note": "Its own record lists a doubt.", "PBEsol": -6.145, "r²SCAN+rVV10": -5.03, "RPBE": -5.06}, {"member": "Fe(110)", "note": "Its own record lists a doubt.", "RPBE": -5.631, "r²SCAN+rVV10": -5.672}, {"member": "Nb(110)", "note": "Its own record lists a doubt.", "PBEsol": -5.916, "r²SCAN+rVV10": -4.956, "RPBE": -4.861}, {"member": "Mo(110)", "note": "Its own record lists a doubt.", "r²SCAN+rVV10": -5.506, "PBEsol": -6.459, "RPBE": -5.34}, {"member": "Ta(110)", "note": "Its own record lists a doubt.", "PBEsol": -6.175, "r²SCAN+rVV10": -5.341, "RPBE": -5.146}, {"member": "W(110)", "note": "Its own record lists a doubt.", "r²SCAN+rVV10": -5.825, "PBEsol": -6.716, "RPBE": -5.6}], "agreement": {"margin": 0.02, "all methods": {"on_each_member's_sign": {"agree": 6, "disagree": 0}, "on_each_pair's_order": {"agree": 14, "disagree": 1}}, "RPBE against r²SCAN+rVV10": {"on_each_member's_sign": {"agree": 6, "disagree": 0}, "on_each_pair's_order": {"agree": 14, "disagree": 1}, "mean_difference": 0.115, "mean_absolute_difference_as_percent_of_the_mean_size": 2.3, "mean_absolute_difference_in_changes_between_members_as_percent_of_their_mean_size": 28.1}, "PBEsol against r²SCAN+rVV10": {"on_each_member's_sign": {"agree": 5, "disagree": 0}, "on_each_pair's_order": {"agree": 10, "disagree": 0}, "mean_difference": -0.951, "mean_absolute_difference_as_percent_of_the_mean_size": 17.8, "mean_absolute_difference_in_changes_between_members_as_percent_of_their_mean_size": 28.5}}}]}